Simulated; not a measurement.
{"formula": "CaPbCdO2Cl2", "space_group": "Cm", "property": "refractive index and optical absorption", "method": {"name": "r²SCAN by independent particles, moved to HSE06's gap, without excitons, local fields, phonons or spin–orbit coupling", "program": "dft", "known_error": "In our tests on 54 crystals with direct gaps over 1.2 eV, it missed the refractive index measured below the gap by 3% on average, while Abbe numbers were about a quarter too high, and absorption near the edge was often only half the measured."}, "notes": ["If p, d or f levels of Pb form a band edge, spin–orbit coupling mixes them, which can brighten a weak or forbidden transition, though not one that parity forbids, and can shrink the spread between polarisations.", "The onsets share the error of HSE06's gap. In our tests on ten halides of Tl or Pb, HSE06 without spin–orbit coupling missed the measured gap by 0.3 eV on average, either way.", "In our tests on five halides of Tl or Pb, HSE06's gap with the coupling was 0.4 to 1.0 eV narrower than the measured one.", "Coordinates of k are in the reciprocal axes of the conventional cell.", "The remaining notes are on the crystal's structure and ground state.", "The gap in r²SCAN is typically 20 to 30% too narrow, by our tests.", "With spin–orbit coupling a gap in r²SCAN is usually too narrow, so it needn't be nearer the real one than the gap without."], "caution": "Some of these results are doubtful; see the notes after them.", "structure": {"cell": {"a": 12.49, "b": 3.827, "c": 7.249, "beta": 122.68}, "sites": [["Ca", "2a", 0, 0, 0], ["Pb", "2a", 0.4065, 0, 0.5275], ["Cd", "2a", 0.2081, 0, 0.7557], ["O", "2a", 0.0264, 0, 0.7051], ["O", "2a", 0.3951, 0, 0.8266], ["Cl", "2a", 0.627, 0, 0.3803], ["Cl", "2a", 0.7854, 0, 0.0683]], "relaxed_in": "r²SCAN", "starting_structure": "a calculated one from the Open Quantum Materials Database"}, "values": {"refractive_index_at_long_wavelengths": 1.97, "electronic_permittivity": 3.89, "refractive_index_at_589_nm": 2.03, "refractive_index_at_589_nm_by_polarisation": {"nearly perpendicular to the bc plane": 2.0, "at 9° from c": 2.04, "along b": 2.05}, "birefringence_at_long_wavelengths": 0.054, "birefringence_at_589_nm": 0.058, "abbe_number": 24, "onset_of_direct_absorption_at_1_per_μm_eV": 4.14, "onset_above_band_gap_eV": 0.09, "onset_of_direct_absorption_at_10_per_μm_eV": 4.76, "direct_absorption_at_589_nm_per_μm": 0, "efficiency_of_an_ideal_solar_cell_0.5_μm_thick_by_direct_absorption_percent": 0.0}, "ground_state": {"method": "r²SCAN", "program": "dft", "energy_above_hull_meV_per_atom": 20, "magnetic_order": "none"}, "notes_on_the_results": {"notes": ["Every transition is moved up by 0.67 eV, which makes the least direct gap 4.14 eV, as in HSE06. The band gap in HSE06 is 4.04 eV, and without phonons nothing is absorbed between the two.", "The transition across r²SCAN's least direct gap, at a point near k = (1.11, 0, −0.24), is weak: its Kane energy 2|p|²/m is 0.55 eV, as a mean over polarisations. The first transition at that point whose mean Kane energy is 1 eV or more lies 1.92 eV higher.", "Some polarisation reaches 1 per μm at 4.14 eV, and at 4.41 eV all of them do, a spread of 0.27 eV. The first polarisation lies nearly perpendicular to the bc plane and the last along b, 90° apart.", "Up to 11 eV, the mean ε₂, smoothed by 0.1 eV, has peaks of 2.4 at 5.0 eV, 5.2 at 6.4 eV and 4.9 at 7.6 eV.", "Spin–orbit coupling, which is left out, narrows the least direct gap by 0.23 eV, and may move the onsets by as much."]}, "run_times": {"this_property": ["HSE06 single point with band energies (7 atoms, 45 k-points, bands at 8 k-points): 11 s on 16 vCPUs (AMD EPYC).", "r²SCAN single point with independent-particle optics (7 atoms, 135 k-points, 69 bands, k·p interpolation between the k-points): 65 s on 4 vCPUs (Intel Xeon).", "r²SCAN single point with independent-particle optics (7 atoms, 135 k-points, 1 k-point for the optics, 19 empty bands): 34 s on 4 vCPUs (Intel Xeon).", "Together these used 9.5 vCPU-minutes."]}}